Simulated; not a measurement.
{"material": "amorphous Hf₀.₈Al₀.₂O₁.₉ on GaN", "family": "amorphous insulators on GaN and silicon carbide", "design": {"channel": "GaN", "host": "Hf", "guest": "Al", "share": 0.2, "nitrogen": 0}, "what": "one periodic stack of amorphous Hf₀.₈Al₀.₂O₁.₉ and GaN(0001), with two interfaces", "formula": "Al8Ga120Hf32H18N120O85", "method": "Quenched from the melt with the learned potential PET-MAD, and partly relaxed in r²SCAN with the channel's inner planes held. The barriers use this stack's line-up, HSE06 edges for the channel, and dielectric-dependent PBE0 edges for the vibrating glass. The channel is two mirrored halves, whose backs are capped with hydrogen and face each other across a gap.", "check_against_measurements": {"summary": "Barriers for holes were compared with 18 photoemission values from three groups, mostly of simple oxides on GaN. A change of insulator within one group's values was 0.63 eV off, against 1.03 eV for predicting no change, but among the metal oxides alone it was hardly better than predicting no change. Barriers for electrons failed the same check (1.6 eV off, no better than no change), and oxynitrides, the interface's own dipole and the other properties are unchecked.", "properties": {"barrier for holes": {"bar": "missed, with an error in a change of 0.63 eV, where 0.5 was allowed and predicting no change gives 1.03", "least_change_taken_as_resolved": "0.65 eV"}}, "failed": {"barrier for electrons": "an error in a change of 1.63 eV, against a bar of 0.50 and 1.60 for predicting no change"}}, "known_limit": "Against 12 measured cases on GaN and SiC, ten of this method's conduction edges were within about 0.8 eV, as often high as low. MgO's was about 3 eV too low, and that of an oxide of Al and Ti 1.5 eV too high. So a change in the barrier for electrons between insulators was no better than predicting none.", "caveats": ["By our own rule, a cell is partly crystallised if its cations' strongest Bragg peak is over half a perfect crystal's. Glassy ones have 0.15 to 0.4 of it, and some lie between.", "The hybrid's gaps of these glasses can miss those of real films by about 2 eV either way. Silica's is 9.9 eV against a measured 8.9 (Afanas'ev and Stesmans, 2000), and MgO's barriers on GaN are 2.3 eV for holes and 0.1 for electrons, against a measured 1.2 and 2.8 (Supardan and colleagues, 2019)."], "against_photoemission": "This very pair wasn't compared. In the check's HfO₂ on GaN, the barrier for holes is 0.31 eV above the median of 2 series of measurements (whose values span 1.3 eV). This design may miss by another amount.", "quench_ps": 13.8, "partly_crystallised": false, "strongest_bragg_peak_of_the_cations": 0.254, "barriers_ev": {"electrons": 2.422, "holes": 0.813}, "r2scan_gap_at_one_k_point_ev": 2.171, "largest_force_left_ev_angstrom": 0.078, "structure_from_learned_potential": {"lattice_angstrom": [[9.567, 5.524, 0.0], [-9.567, 5.524, 0.0], [0.0, 0.0, 46.611]], "sites_fractional": [["Ga", 0.9946, 0.497, 0.6028], ["Ga", 0.1658, 0.8296, 0.6003], ["Ga", 0.9962, 0.9983, 0.5946], ["Ga", 0.1614, 0.3325, 0.6039], ["Ga", 0.3321, 0.6606, 0.5987], ["Ga", 0.3305, 0.169, 0.6009], ["Ga", 0.505, 0.4965, 0.6011], ["Ga", 0.663, 0.8276, 0.6035], ["Ga", 0.4972, 0.9969, 0.6001], ["Ga", 0.6572, 0.3273, 0.6035], ["Ga", 0.8272, 0.6611, 0.5997], ["Ga", 0.8307, 0.1702, 0.6041], ["N", 0.1626, 0.6612, 0.5873], ["N", 0.3296, 0.9995, 0.5882], ["N", 0.1603, 0.1671, 0.5876], ["N", 0.3336, 0.4927, 0.5887], ["N", 0.4999, 0.8307, 0.5875], ["N", 0.498, 0.3293, 0.5865], ["N", 0.6654, 0.6669, 0.5867], ["N", 0.8287, 0.0006, 0.5898], ["N", 0.6643, 0.1639, 0.5884], ["N", 0.8263, 0.493, 0.5884], ["N", 0.9991, 0.8316, 0.5877], ["N", 0.9957, 0.3319, 0.5886], ["Ga", 0.1655, 0.665, 0.5458], ["Ga", 0.3333, 0.0005, 0.5461], ["Ga", 0.1677, 0.169, 0.5455], ["Ga", 0.3336, 0.4981, 0.5464], ["Ga", 0.5006, 0.8331, 0.5459], ["Ga", 0.501, 0.3334, 0.5457], ["Ga", 0.6659, 0.6667, 0.5457], ["Ga", 0.8304, 0.0004, 0.5462], ["Ga", 0.6669, 0.1673, 0.5466], ["Ga", 0.832, 0.4977, 0.5465], ["Ga", 0.0, 0.8318, 0.5451], ["Ga", 0.9994, 0.3331, 0.5468], ["N", 0.0, 0.5, 0.5325], ["N", 0.1667, 0.8333, 0.5325], ["N", 0.0, 0.0, 0.5325], ["N", 0.1667, 0.3333, 0.5325], ["N", 0.3333, 0.6667, 0.5325], ["N", 0.3333, 0.1667, 0.5325], ["N", 0.5, 0.5, 0.5325], ["N", 0.6667, 0.8333, 0.5325], ["N", 0.5, 0.0, 0.5325], ["N", 0.6667, 0.3333, 0.5325], ["N", 0.8333, 0.6667, 0.5325], ["N", 0.8333, 0.1667, 0.5325], ["Ga", 0.0, 0.5, 0.4905], ["Ga", 0.1667, 0.8333, 0.4905], ["Ga", 0.0, 0.0, 0.4905], ["Ga", 0.1667, 0.3333, 0.4905], ["Ga", 0.3333, 0.6667, 0.4905], ["Ga", 0.3333, 0.1667, 0.4905], ["Ga", 0.5, 0.5, 0.4905], ["Ga", 0.6667, 0.8333, 0.4905], ["Ga", 0.5, 0.0, 0.4905], ["Ga", 0.6667, 0.3333, 0.4905], ["Ga", 0.8333, 0.6667, 0.4905], ["Ga", 0.8333, 0.1667, 0.4905], ["N", 0.1667, 0.6667, 0.4768], ["N", 0.3333, 1.0, 0.4768], ["N", 0.1667, 0.1667, 0.4768], ["N", 0.3333, 0.5, 0.4768], ["N", 0.5, 0.8333, 0.4768], ["N", 0.5, 0.3333, 0.4768], ["N", 0.6667, 0.6667, 0.4768], ["N", 0.8333, 1.0, 0.4768], ["N", 0.6667, 0.1667, 0.4768], ["N", 0.8333, 0.5, 0.4768], ["N", 0.0, 0.8333, 0.4768], ["N", 1.0, 0.3333, 0.4768], ["Ga", 0.1667, 0.6667, 0.4348], ["Ga", 0.3333, 1.0, 0.4348], ["Ga", 0.1667, 0.1667, 0.4348], ["Ga", 0.3333, 0.5, 0.4348], ["Ga", 0.5, 0.8333, 0.4348], ["Ga", 0.5, 0.3333, 0.4348], ["Ga", 0.6667, 0.6667, 0.4348], ["Ga", 0.8333, 1.0, 0.4348], ["Ga", 0.6667, 0.1667, 0.4348], ["Ga", 0.8333, 0.5, 0.4348], ["Ga", 0.0, 0.8333, 0.4348], ["Ga", 1.0, 0.3333, 0.4348], ["N", 0.0, 0.5, 0.4211], ["N", 0.1667, 0.8333, 0.4211], ["N", 0.0, 0.0, 0.4211], ["N", 0.1667, 0.3333, 0.4211], ["N", 0.3333, 0.6667, 0.4211], ["N", 0.3333, 0.1667, 0.4211], ["N", 0.5, 0.5, 0.4211], ["N", 0.6667, 0.8333, 0.4211], ["N", 0.5, 0.0, 0.4211], ["N", 0.6667, 0.3333, 0.4211], ["N", 0.8333, 0.6667, 0.4211], ["N", 0.8333, 0.1667, 0.4211], ["Ga", 0.0, 0.5, 0.3791], ["Ga", 0.1667, 0.8333, 0.3791], ["Ga", 0.0, 0.0, 0.3791], ["Ga", 0.1667, 0.3333, 0.3791], ["Ga", 0.3333, 0.6667, 0.3791], ["Ga", 0.3333, 0.1667, 0.3791], ["Ga", 0.5, 0.5, 0.3791], ["Ga", 0.6667, 0.8333, 0.3791], ["Ga", 0.5, 0.0, 0.3791], ["Ga", 0.6667, 0.3333, 0.3791], ["Ga", 0.8333, 0.6667, 0.3791], ["Ga", 0.8333, 0.1667, 0.3791], ["N", 0.1667, 0.6667, 0.3653], ["N", 0.3333, 1.0, 0.3653], ["N", 0.1667, 0.1667, 0.3653], ["N", 0.3333, 0.5, 0.3653], ["N", 0.5, 0.8333, 0.3653], ["N", 0.5, 0.3333, 0.3653], ["N", 0.6667, 0.6667, 0.3653], ["N", 0.8333, 1.0, 0.3653], ["N", 0.6667, 0.1667, 0.3653], ["N", 0.8333, 0.5, 0.3653], ["N", 0.0, 0.8333, 0.3653], ["N", 1.0, 0.3333, 0.3653], ["H", 0.3333, 1.0, 0.3435], ["H", 0.1667, 0.1667, 0.3435], ["H", 0.3333, 0.5, 0.3435], ["H", 0.5, 0.8333, 0.3435], ["H", 0.6667, 0.6667, 0.3435], ["H", 0.6667, 0.1667, 0.3435], ["H", 0.8333, 0.5, 0.3435], ["H", 0.0, 0.8333, 0.3435], ["H", 1.0, 0.3333, 0.3435], ["Ga", 0.0041, 0.5023, 0.9989], ["Ga", 0.1708, 0.8347, 0.9991], ["Ga", 0.0037, 0.0011, 0.0015], ["Ga", 0.174, 0.3384, 0.0017], ["Ga", 0.3403, 0.6616, 0.9943], ["Ga", 0.3381, 0.1699, 0.0062], ["Ga", 0.506, 0.5122, 0.0014], ["Ga", 0.6643, 0.8237, 0.0041], ["Ga", 0.5118, 0.003, 0.9975], ["Ga", 0.6758, 0.3352, 0.9978], ["Ga", 0.8433, 0.6741, 0.9996], ["Ga", 0.84, 0.1692, 0.0009], ["N", 0.1749, 0.6691, 0.0123], ["N", 0.3424, 0.0029, 0.012], ["N", 0.1709, 0.1688, 0.0151], ["N", 0.3352, 0.5028, 0.0153], ["N", 0.4996, 0.8307, 0.012], ["N", 0.5072, 0.3398, 0.0116], ["N", 0.6772, 0.6676, 0.016], ["N", 0.8326, 0.9964, 0.0136], ["N", 0.6721, 0.1696, 0.0138], ["N", 0.8367, 0.503, 0.0128], ["N", 0.0094, 0.8389, 0.0148], ["N", 0.0052, 0.3366, 0.014], ["Ga", 0.1683, 0.6663, 0.0542], ["Ga", 0.3342, 0.9981, 0.0556], ["Ga", 0.1662, 0.1673, 0.0569], ["Ga", 0.333, 0.5015, 0.0561], ["Ga", 0.4978, 0.8318, 0.0549], ["Ga", 0.5032, 0.3362, 0.0557], ["Ga", 0.6687, 0.6667, 0.057], ["Ga", 0.8334, 0.0, 0.0561], ["Ga", 0.6671, 0.1671, 0.0553], ["Ga", 0.8342, 0.5006, 0.0549], ["Ga", 0.0012, 0.8334, 0.0559], ["Ga", 0.0008, 0.3348, 0.0557], ["N", 0.0, 0.5, 0.0695], ["N", 0.1667, 0.8333, 0.0695], ["N", 0.0, 0.0, 0.0695], ["N", 0.1667, 0.3333, 0.0695], ["N", 0.3333, 0.6667, 0.0695], ["N", 0.3333, 0.1667, 0.0695], ["N", 0.5, 0.5, 0.0695], ["N", 0.6667, 0.8333, 0.0695], ["N", 0.5, 0.0, 0.0695], ["N", 0.6667, 0.3333, 0.0695], ["N", 0.8333, 0.6667, 0.0695], ["N", 0.8333, 0.1667, 0.0695], ["Ga", 0.0, 0.5, 0.1114], ["Ga", 0.1667, 0.8333, 0.1114], ["Ga", 0.0, 0.0, 0.1114], ["Ga", 0.1667, 0.3333, 0.1114], ["Ga", 0.3333, 0.6667, 0.1114], ["Ga", 0.3333, 0.1667, 0.1114], ["Ga", 0.5, 0.5, 0.1114], ["Ga", 0.6667, 0.8333, 0.1114], ["Ga", 0.5, 0.0, 0.1114], ["Ga", 0.6667, 0.3333, 0.1114], ["Ga", 0.8333, 0.6667, 0.1114], ["Ga", 0.8333, 0.1667, 0.1114], ["N", 0.1667, 0.6667, 0.1252], ["N", 0.3333, 1.0, 0.1252], ["N", 0.1667, 0.1667, 0.1252], ["N", 0.3333, 0.5, 0.1252], ["N", 0.5, 0.8333, 0.1252], ["N", 0.5, 0.3333, 0.1252], ["N", 0.6667, 0.6667, 0.1252], ["N", 0.8333, 1.0, 0.1252], ["N", 0.6667, 0.1667, 0.1252], ["N", 0.8333, 0.5, 0.1252], ["N", 0.0, 0.8333, 0.1252], ["N", 1.0, 0.3333, 0.1252], ["Ga", 0.1667, 0.6667, 0.1672], ["Ga", 0.3333, 1.0, 0.1672], ["Ga", 0.1667, 0.1667, 0.1672], ["Ga", 0.3333, 0.5, 0.1672], ["Ga", 0.5, 0.8333, 0.1672], ["Ga", 0.5, 0.3333, 0.1672], ["Ga", 0.6667, 0.6667, 0.1672], ["Ga", 0.8333, 1.0, 0.1672], ["Ga", 0.6667, 0.1667, 0.1672], ["Ga", 0.8333, 0.5, 0.1672], ["Ga", 0.0, 0.8333, 0.1672], ["Ga", 1.0, 0.3333, 0.1672], ["N", 0.0, 0.5, 0.1809], ["N", 0.1667, 0.8333, 0.1809], ["N", 0.0, 0.0, 0.1809], ["N", 0.1667, 0.3333, 0.1809], ["N", 0.3333, 0.6667, 0.1809], ["N", 0.3333, 0.1667, 0.1809], ["N", 0.5, 0.5, 0.1809], ["N", 0.6667, 0.8333, 0.1809], ["N", 0.5, 0.0, 0.1809], ["N", 0.6667, 0.3333, 0.1809], ["N", 0.8333, 0.6667, 0.1809], ["N", 0.8333, 0.1667, 0.1809], ["Ga", 0.0, 0.5, 0.2229], ["Ga", 0.1667, 0.8333, 0.2229], ["Ga", 0.0, 0.0, 0.2229], ["Ga", 0.1667, 0.3333, 0.2229], ["Ga", 0.3333, 0.6667, 0.2229], ["Ga", 0.3333, 0.1667, 0.2229], ["Ga", 0.5, 0.5, 0.2229], ["Ga", 0.6667, 0.8333, 0.2229], ["Ga", 0.5, 0.0, 0.2229], ["Ga", 0.6667, 0.3333, 0.2229], ["Ga", 0.8333, 0.6667, 0.2229], ["Ga", 0.8333, 0.1667, 0.2229], ["N", 0.1667, 0.6667, 0.2366], ["N", 0.3333, 1.0, 0.2366], ["N", 0.1667, 0.1667, 0.2366], ["N", 0.3333, 0.5, 0.2366], ["N", 0.5, 0.8333, 0.2366], ["N", 0.5, 0.3333, 0.2366], ["N", 0.6667, 0.6667, 0.2366], ["N", 0.8333, 1.0, 0.2366], ["N", 0.6667, 0.1667, 0.2366], ["N", 0.8333, 0.5, 0.2366], ["N", 0.0, 0.8333, 0.2366], ["N", 1.0, 0.3333, 0.2366], ["H", 0.3333, 1.0, 0.2585], ["H", 0.1667, 0.1667, 0.2585], ["H", 0.3333, 0.5, 0.2585], ["H", 0.5, 0.8333, 0.2585], ["H", 0.6667, 0.6667, 0.2585], ["H", 0.6667, 0.1667, 0.2585], ["H", 0.8333, 0.5, 0.2585], ["H", 0.0, 0.8333, 0.2585], ["H", 1.0, 0.3333, 0.2585], ["O", 0.8101, 0.4055, 0.8575], ["O", 0.9744, 0.5035, 0.6424], ["O", 0.6213, 0.3657, 0.801], ["O", 0.5116, 0.1507, 0.8412], ["O", 0.1157, 0.7942, 0.6988], ["Hf", 0.2513, 0.4457, 0.7739], ["O", 0.7599, 0.9088, 0.8026], ["O", 0.1224, 0.1017, 0.9115], ["O", 0.8182, 0.1917, 0.6439], ["Hf", 0.8914, 0.8741, 0.8284], ["Hf", 0.7028, 0.1471, 0.9354], ["Hf", 0.7549, 0.9532, 0.7231], ["O", 0.2382, 0.1319, 0.8415], ["O", 0.6124, 0.4751, 0.6956], ["Hf", 0.1168, 0.7391, 0.7928], ["O", 0.854, 0.7273, 0.9626], ["Hf", 0.9369, 0.2991, 0.7662], ["Al", 0.3331, 0.8167, 0.6521], ["Hf", 0.6278, 0.712, 0.7867], ["O", 0.4822, 0.9696, 0.6398], ["O", 0.605, 0.483, 0.8464], ["Hf", 0.1395, 0.6662, 0.938], ["O", 0.685, 0.3161, 0.9585], ["O", 0.2856, 0.859, 0.8188], ["O", 0.962, 0.5642, 0.8043], ["O", 0.6396, 0.7442, 0.7041], ["O", 0.3339, 0.7896, 0.6876], ["Hf", 0.4318, 0.2928, 0.8289], ["O", 0.2982, 0.6486, 0.9543], ["Hf", 0.7504, 0.4425, 0.7201], ["O", 0.5496, 0.2877, 0.7406], ["O", 0.0073, 0.0789, 0.8096], ["O", 0.4847, 0.5549, 0.7626], ["O", 0.1032, 0.7377, 0.7507], ["O", 0.0733, 0.3679, 0.8006], ["Hf", 0.9769, 0.7985, 0.7263], ["O", 0.2034, 0.3787, 0.9088], ["O", 0.026, 0.0351, 0.9627], ["O", 0.8126, 0.1905, 0.8005], ["O", 0.5558, 0.0108, 0.9596], ["O", 0.6253, 0.8559, 0.7566], ["O", 0.1565, 0.513, 0.6861], ["Hf", 0.5218, 0.595, 0.8636], ["O", 0.5373, 0.9213, 0.8147], ["Hf", 0.1287, 0.1922, 0.7207], ["Al", 0.1801, 0.4799, 0.8813], ["Hf", 0.1784, 0.107, 0.7892], ["O", 0.1732, 0.807, 0.6402], ["O", 0.3315, 0.6645, 0.6384], ["O", 0.3158, 0.2108, 0.6375], ["O", 0.8871, 0.1659, 0.9101], ["O", 0.4931, 0.6122, 0.904], ["Hf", 0.6679, 0.1966, 0.8684], ["O", 0.5592, 0.4964, 0.6386], ["O", 0.6381, 0.2545, 0.9072], ["O", 0.8139, 0.625, 0.74], ["Hf", 0.9935, 0.6771, 0.6649], ["Hf", 0.9806, 0.8666, 0.9359], ["O", 0.3103, 0.325, 0.7981], ["O", 0.9629, 0.0383, 0.8607], ["O", 0.9439, 0.9651, 0.7233], ["O", 0.7751, 0.6831, 0.803], ["Hf", 0.7827, 0.5202, 0.8237], ["O", 0.7623, 0.5333, 0.9099], ["O", 0.6065, 0.2776, 0.6416], ["O", 0.091, 0.2263, 0.7616], ["Hf", 0.1751, 0.2042, 0.8742], ["Hf", 0.6823, 0.6653, 0.666], ["Al", 0.4479, 0.0278, 0.81], ["Hf", 0.6295, 0.1343, 0.6668], ["O", 0.5071, 0.6128, 0.9699], ["O", 0.2919, 0.2065, 0.698], ["O", 0.3732, 0.6818, 0.7283], ["O", 0.1556, 0.8338, 0.9596], ["O", 0.1418, 0.3658, 0.6418], ["O", 0.2021, 0.3447, 0.9627], ["O", 0.3668, 0.1222, 0.795], ["Hf", 0.1671, 0.6428, 0.7189], ["O", 0.8451, 0.6745, 0.6386], ["O", 0.7061, 0.797, 0.8586], ["O", 0.3891, 0.9498, 0.734], ["O", 0.0944, 0.3289, 0.8592], ["O", 0.57, 0.0913, 0.7793], ["O", 0.0449, 0.7584, 0.91], ["Hf", 0.9182, 0.5927, 0.8852], ["O", 0.479, 0.3817, 0.9358], ["O", 0.8038, 0.1059, 0.7505], ["O", 0.0854, 0.5551, 0.8966], ["O", 0.9054, 0.6989, 0.8512], ["Al", 0.6831, 0.0148, 0.7864], ["O", 0.2812, 0.3949, 0.7313], ["Hf", 0.3742, 0.734, 0.8251], ["O", 0.0989, 0.4758, 0.7469], ["Al", 0.6365, 0.3885, 0.929], ["O", 0.6741, 0.8051, 0.6418], ["O", 0.404, 0.498, 0.6777], ["O", 0.7678, 0.2876, 0.6928], ["Al", 0.4553, 0.8622, 0.7152], ["O", 0.4782, 0.1534, 0.6867], ["O", 0.266, 0.637, 0.7911], ["Hf", 0.3812, 0.1172, 0.7259], ["Hf", 0.3896, 0.4952, 0.9371], ["O", 0.8691, 0.1812, 0.9621], ["O", 0.3658, 0.3753, 0.8626], ["O", 0.6284, 0.0237, 0.8974], ["Hf", 0.9598, 0.3512, 0.6738], ["O", 0.9983, 0.518, 0.9598], ["O", 0.6187, 0.9829, 0.6983], ["O", 0.056, 0.8845, 0.7991], ["O", 0.9486, 0.5313, 0.699], ["Al", 0.6261, 0.2661, 0.7725], ["Hf", 0.9569, 0.2061, 0.8293], ["Hf", 0.4535, 0.3148, 0.6666], ["O", 0.9894, 0.2157, 0.6978], ["Al", 0.2718, 0.5122, 0.6604], ["O", 0.8715, 0.7366, 0.6877], ["Hf", 0.0457, 0.1994, 0.9371], ["Hf", 0.4648, 0.5658, 0.7196], ["O", 0.496, 0.6442, 0.8191], ["Hf", 0.7798, 0.9734, 0.8858], ["O", 0.7955, 0.3606, 0.7558], ["O", 0.8377, 0.8859, 0.9151], ["O", 0.783, 0.1204, 0.8536], ["O", 0.1931, 0.063, 0.7461], ["O", 0.3254, 0.6149, 0.8612]]}, "structure_after_r2scan": {"lattice_angstrom": [[9.567, 5.524, 0.0], [-9.567, 5.524, 0.0], [0.0, 0.0, 46.611]], "sites_fractional": [["Ga", 0.9939, 0.4978, 0.603], ["Ga", 0.164, 0.8299, 0.6005], ["Ga", 0.9961, 0.999, 0.5954], ["Ga", 0.1631, 0.3354, 0.6046], ["Ga", 0.3306, 0.6625, 0.5992], ["Ga", 0.3291, 0.1664, 0.6011], ["Ga", 0.5016, 0.4958, 0.601], ["Ga", 0.6608, 0.8261, 0.604], ["Ga", 0.4968, 0.997, 0.6004], ["Ga", 0.6565, 0.3267, 0.6034], ["Ga", 0.8237, 0.6592, 0.6001], ["Ga", 0.8306, 0.1704, 0.6045], ["N", 0.1612, 0.6619, 0.5873], ["N", 0.329, 0.9981, 0.5879], ["N", 0.1603, 0.1684, 0.588], ["N", 0.3322, 0.4953, 0.5885], ["N", 0.499, 0.8309, 0.5877], ["N", 0.4963, 0.3287, 0.5866], ["N", 0.6633, 0.6657, 0.5868], ["N", 0.8277, 0.9998, 0.5901], ["N", 0.6641, 0.1637, 0.5885], ["N", 0.8256, 0.4924, 0.5883], ["N", 0.9966, 0.8309, 0.5881], ["N", 0.9963, 0.3323, 0.5892], ["Ga", 0.1653, 0.6651, 0.5459], ["Ga", 0.3333, 0.0003, 0.5461], ["Ga", 0.1677, 0.1693, 0.5459], ["Ga", 0.3333, 0.4987, 0.5465], ["Ga", 0.5005, 0.8332, 0.5462], ["Ga", 0.5007, 0.3333, 0.5459], ["Ga", 0.6657, 0.6666, 0.5459], ["Ga", 0.8302, 0.0003, 0.5466], ["Ga", 0.6668, 0.1672, 0.5468], ["Ga", 0.832, 0.4977, 0.5466], ["Ga", 0.9996, 0.8317, 0.5454], ["Ga", 0.9997, 0.3333, 0.5472], ["N", 0.0, 0.5, 0.5325], ["N", 0.1667, 0.8333, 0.5325], ["N", 0.0, 0.0, 0.5325], ["N", 0.1667, 0.3333, 0.5325], ["N", 0.3333, 0.6667, 0.5325], ["N", 0.3333, 0.1667, 0.5325], ["N", 0.5, 0.5, 0.5325], ["N", 0.6667, 0.8333, 0.5325], ["N", 0.5, 0.0, 0.5325], ["N", 0.6667, 0.3333, 0.5325], ["N", 0.8333, 0.6667, 0.5325], ["N", 0.8333, 0.1667, 0.5325], ["Ga", 0.0, 0.5, 0.4905], ["Ga", 0.1667, 0.8333, 0.4905], ["Ga", 0.0, 0.0, 0.4905], ["Ga", 0.1667, 0.3333, 0.4905], ["Ga", 0.3333, 0.6667, 0.4905], ["Ga", 0.3333, 0.1667, 0.4905], ["Ga", 0.5, 0.5, 0.4905], ["Ga", 0.6667, 0.8333, 0.4905], ["Ga", 0.5, 0.0, 0.4905], ["Ga", 0.6667, 0.3333, 0.4905], ["Ga", 0.8333, 0.6667, 0.4905], ["Ga", 0.8333, 0.1667, 0.4905], ["N", 0.1667, 0.6667, 0.4768], ["N", 0.3333, 1.0, 0.4768], ["N", 0.1667, 0.1667, 0.4768], ["N", 0.3333, 0.5, 0.4768], ["N", 0.5, 0.8333, 0.4768], ["N", 0.5, 0.3333, 0.4768], ["N", 0.6667, 0.6667, 0.4768], ["N", 0.8333, 1.0, 0.4768], ["N", 0.6667, 0.1667, 0.4768], ["N", 0.8333, 0.5, 0.4768], ["N", 0.0, 0.8333, 0.4768], ["N", 1.0, 0.3333, 0.4768], ["Ga", 0.1667, 0.6667, 0.4348], ["Ga", 0.3333, 1.0, 0.4348], ["Ga", 0.1667, 0.1667, 0.4348], ["Ga", 0.3333, 0.5, 0.4348], ["Ga", 0.5, 0.8333, 0.4348], ["Ga", 0.5, 0.3333, 0.4348], ["Ga", 0.6667, 0.6667, 0.4348], ["Ga", 0.8333, 1.0, 0.4348], ["Ga", 0.6667, 0.1667, 0.4348], ["Ga", 0.8333, 0.5, 0.4348], ["Ga", 0.0, 0.8333, 0.4348], ["Ga", 1.0, 0.3333, 0.4348], ["N", 0.0, 0.5, 0.4211], ["N", 0.1667, 0.8333, 0.4211], ["N", 0.0, 0.0, 0.4211], ["N", 0.1667, 0.3333, 0.4211], ["N", 0.3333, 0.6667, 0.4211], ["N", 0.3333, 0.1667, 0.4211], ["N", 0.5, 0.5, 0.4211], ["N", 0.6667, 0.8333, 0.4211], ["N", 0.5, 0.0, 0.4211], ["N", 0.6667, 0.3333, 0.4211], ["N", 0.8333, 0.6667, 0.4211], ["N", 0.8333, 0.1667, 0.4211], ["Ga", 0.0, 0.5, 0.3791], ["Ga", 0.1667, 0.8333, 0.3791], ["Ga", 0.0, 0.0, 0.3791], ["Ga", 0.1667, 0.3333, 0.3791], ["Ga", 0.3333, 0.6667, 0.3791], ["Ga", 0.3333, 0.1667, 0.3791], ["Ga", 0.5, 0.5, 0.3791], ["Ga", 0.6667, 0.8333, 0.3791], ["Ga", 0.5, 0.0, 0.3791], ["Ga", 0.6667, 0.3333, 0.3791], ["Ga", 0.8333, 0.6667, 0.3791], ["Ga", 0.8333, 0.1667, 0.3791], ["N", 0.1667, 0.6667, 0.3653], ["N", 0.3333, 1.0, 0.3653], ["N", 0.1667, 0.1667, 0.3653], ["N", 0.3333, 0.5, 0.3653], ["N", 0.5, 0.8333, 0.3653], ["N", 0.5, 0.3333, 0.3653], ["N", 0.6667, 0.6667, 0.3653], ["N", 0.8333, 1.0, 0.3653], ["N", 0.6667, 0.1667, 0.3653], ["N", 0.8333, 0.5, 0.3653], ["N", 0.0, 0.8333, 0.3653], ["N", 1.0, 0.3333, 0.3653], ["H", 0.3333, 1.0, 0.3435], ["H", 0.1667, 0.1667, 0.3435], ["H", 0.3333, 0.5, 0.3435], ["H", 0.5, 0.8333, 0.3435], ["H", 0.6667, 0.6667, 0.3435], ["H", 0.6667, 0.1667, 0.3435], ["H", 0.8333, 0.5, 0.3435], ["H", 0.0, 0.8333, 0.3435], ["H", 1.0, 0.3333, 0.3435], ["Ga", 0.0028, 0.5031, 0.9994], ["Ga", 0.1703, 0.8369, 0.9998], ["Ga", 0.001, 0.0022, 0.0016], ["Ga", 0.1726, 0.3393, 0.0022], ["Ga", 0.3396, 0.6666, 0.9957], ["Ga", 0.3365, 0.1714, 0.0059], ["Ga", 0.5074, 0.5145, 0.0003], ["Ga", 0.6536, 0.8125, 0.9996], ["Ga", 0.5127, 0.0053, 0.9984], ["Ga", 0.6751, 0.3369, 0.999], ["Ga", 0.8428, 0.6763, 0.0003], ["Ga", 0.838, 0.1675, 0.0013], ["N", 0.1732, 0.6702, 0.0128], ["N", 0.3424, 0.0054, 0.0123], ["N", 0.1697, 0.17, 0.0153], ["N", 0.3365, 0.5041, 0.0149], ["N", 0.4992, 0.8338, 0.0127], ["N", 0.5058, 0.3409, 0.012], ["N", 0.6763, 0.6665, 0.0162], ["N", 0.8262, 0.9913, 0.0127], ["N", 0.6728, 0.172, 0.0144], ["N", 0.8373, 0.5054, 0.0133], ["N", 0.0093, 0.8411, 0.0151], ["N", 0.0041, 0.3374, 0.0144], ["Ga", 0.1682, 0.6666, 0.0546], ["Ga", 0.3345, 0.9987, 0.0555], ["Ga", 0.1659, 0.1672, 0.0569], ["Ga", 0.3338, 0.5018, 0.0558], ["Ga", 0.499, 0.8324, 0.0548], ["Ga", 0.503, 0.3367, 0.0556], ["Ga", 0.6684, 0.6673, 0.0567], ["Ga", 0.8311, 0.9978, 0.0551], ["Ga", 0.6672, 0.1672, 0.0556], ["Ga", 0.8343, 0.5013, 0.0551], ["Ga", 0.0009, 0.8337, 0.056], ["Ga", 0.0004, 0.3347, 0.0558], ["N", 0.0, 0.5, 0.0695], ["N", 0.1667, 0.8333, 0.0695], ["N", 0.0, 0.0, 0.0695], ["N", 0.1667, 0.3333, 0.0695], ["N", 0.3333, 0.6667, 0.0695], ["N", 0.3333, 0.1667, 0.0695], ["N", 0.5, 0.5, 0.0695], ["N", 0.6667, 0.8333, 0.0695], ["N", 0.5, 0.0, 0.0695], ["N", 0.6667, 0.3333, 0.0695], ["N", 0.8333, 0.6667, 0.0695], ["N", 0.8333, 0.1667, 0.0695], ["Ga", 0.0, 0.5, 0.1114], ["Ga", 0.1667, 0.8333, 0.1114], ["Ga", 0.0, 0.0, 0.1114], ["Ga", 0.1667, 0.3333, 0.1114], ["Ga", 0.3333, 0.6667, 0.1114], ["Ga", 0.3333, 0.1667, 0.1114], ["Ga", 0.5, 0.5, 0.1114], ["Ga", 0.6667, 0.8333, 0.1114], ["Ga", 0.5, 0.0, 0.1114], ["Ga", 0.6667, 0.3333, 0.1114], ["Ga", 0.8333, 0.6667, 0.1114], ["Ga", 0.8333, 0.1667, 0.1114], ["N", 0.1667, 0.6667, 0.1252], ["N", 0.3333, 1.0, 0.1252], ["N", 0.1667, 0.1667, 0.1252], ["N", 0.3333, 0.5, 0.1252], ["N", 0.5, 0.8333, 0.1252], ["N", 0.5, 0.3333, 0.1252], ["N", 0.6667, 0.6667, 0.1252], ["N", 0.8333, 1.0, 0.1252], ["N", 0.6667, 0.1667, 0.1252], ["N", 0.8333, 0.5, 0.1252], ["N", 0.0, 0.8333, 0.1252], ["N", 1.0, 0.3333, 0.1252], ["Ga", 0.1667, 0.6667, 0.1672], ["Ga", 0.3333, 1.0, 0.1672], ["Ga", 0.1667, 0.1667, 0.1672], ["Ga", 0.3333, 0.5, 0.1672], ["Ga", 0.5, 0.8333, 0.1672], ["Ga", 0.5, 0.3333, 0.1672], ["Ga", 0.6667, 0.6667, 0.1672], ["Ga", 0.8333, 1.0, 0.1672], ["Ga", 0.6667, 0.1667, 0.1672], ["Ga", 0.8333, 0.5, 0.1672], ["Ga", 0.0, 0.8333, 0.1672], ["Ga", 1.0, 0.3333, 0.1672], ["N", 0.0, 0.5, 0.1809], ["N", 0.1667, 0.8333, 0.1809], ["N", 0.0, 0.0, 0.1809], ["N", 0.1667, 0.3333, 0.1809], ["N", 0.3333, 0.6667, 0.1809], ["N", 0.3333, 0.1667, 0.1809], ["N", 0.5, 0.5, 0.1809], ["N", 0.6667, 0.8333, 0.1809], ["N", 0.5, 0.0, 0.1809], ["N", 0.6667, 0.3333, 0.1809], ["N", 0.8333, 0.6667, 0.1809], ["N", 0.8333, 0.1667, 0.1809], ["Ga", 0.0, 0.5, 0.2229], ["Ga", 0.1667, 0.8333, 0.2229], ["Ga", 0.0, 0.0, 0.2229], ["Ga", 0.1667, 0.3333, 0.2229], ["Ga", 0.3333, 0.6667, 0.2229], ["Ga", 0.3333, 0.1667, 0.2229], ["Ga", 0.5, 0.5, 0.2229], ["Ga", 0.6667, 0.8333, 0.2229], ["Ga", 0.5, 0.0, 0.2229], ["Ga", 0.6667, 0.3333, 0.2229], ["Ga", 0.8333, 0.6667, 0.2229], ["Ga", 0.8333, 0.1667, 0.2229], ["N", 0.1667, 0.6667, 0.2366], ["N", 0.3333, 1.0, 0.2366], ["N", 0.1667, 0.1667, 0.2366], ["N", 0.3333, 0.5, 0.2366], ["N", 0.5, 0.8333, 0.2366], ["N", 0.5, 0.3333, 0.2366], ["N", 0.6667, 0.6667, 0.2366], ["N", 0.8333, 1.0, 0.2366], ["N", 0.6667, 0.1667, 0.2366], ["N", 0.8333, 0.5, 0.2366], ["N", 0.0, 0.8333, 0.2366], ["N", 1.0, 0.3333, 0.2366], ["H", 0.3333, 1.0, 0.2585], ["H", 0.1667, 0.1667, 0.2585], ["H", 0.3333, 0.5, 0.2585], ["H", 0.5, 0.8333, 0.2585], ["H", 0.6667, 0.6667, 0.2585], ["H", 0.6667, 0.1667, 0.2585], ["H", 0.8333, 0.5, 0.2585], ["H", 0.0, 0.8333, 0.2585], ["H", 1.0, 0.3333, 0.2585], ["O", 0.8055, 0.4194, 0.8589], ["O", 0.9766, 0.5058, 0.6424], ["O", 0.6235, 0.3775, 0.8021], ["O", 0.5094, 0.1617, 0.8428], ["O", 0.1054, 0.7955, 0.6982], ["Hf", 0.2487, 0.4568, 0.7755], ["O", 0.7573, 0.9228, 0.8055], ["O", 0.1275, 0.1174, 0.9116], ["O", 0.8206, 0.1931, 0.6443], ["Hf", 0.8951, 0.8878, 0.8289], ["Hf", 0.7036, 0.159, 0.9364], ["Hf", 0.7548, 0.9619, 0.7247], ["O", 0.2357, 0.1426, 0.8413], ["O", 0.6197, 0.4678, 0.6917], ["Hf", 0.1187, 0.7504, 0.7927], ["O", 0.8493, 0.7367, 0.9639], ["Hf", 0.9364, 0.3086, 0.7673], ["Al", 0.3278, 0.823, 0.6526], ["Hf", 0.624, 0.7277, 0.7895], ["O", 0.4802, 0.9725, 0.6402], ["O", 0.6036, 0.4983, 0.8468], ["Hf", 0.137, 0.6727, 0.9383], ["O", 0.687, 0.3237, 0.9599], ["O", 0.2829, 0.8724, 0.8199], ["O", 0.9644, 0.5819, 0.8063], ["O", 0.6469, 0.7514, 0.7073], ["O", 0.3291, 0.8009, 0.6883], ["Hf", 0.433, 0.3059, 0.8295], ["O", 0.2955, 0.6514, 0.955], ["Hf", 0.747, 0.4423, 0.7196], ["O", 0.5497, 0.2994, 0.7416], ["O", 0.0069, 0.0921, 0.8101], ["O", 0.4754, 0.5725, 0.7658], ["O", 0.0939, 0.7451, 0.7505], ["O", 0.0715, 0.379, 0.8019], ["Hf", 0.9646, 0.7996, 0.7254], ["O", 0.2067, 0.3982, 0.9107], ["O", 0.0331, 0.0447, 0.9632], ["O", 0.812, 0.2031, 0.8017], ["O", 0.5615, 0.0184, 0.9608], ["O", 0.6252, 0.8657, 0.7583], ["O", 0.1591, 0.518, 0.6871], ["Hf", 0.5202, 0.6078, 0.8649], ["O", 0.534, 0.931, 0.8162], ["Hf", 0.1337, 0.2066, 0.7218], ["Al", 0.1764, 0.4901, 0.8827], ["Hf", 0.179, 0.119, 0.7906], ["O", 0.1667, 0.8094, 0.6403], ["O", 0.3262, 0.6715, 0.6388], ["O", 0.311, 0.1866, 0.6384], ["O", 0.8896, 0.1849, 0.9105], ["O", 0.4936, 0.6211, 0.9059], ["Hf", 0.665, 0.211, 0.8701], ["O", 0.5348, 0.4873, 0.639], ["O", 0.6288, 0.2657, 0.9089], ["O", 0.8055, 0.6241, 0.7389], ["Hf", 0.9842, 0.6779, 0.6645], ["Hf", 0.9757, 0.874, 0.9369], ["O", 0.3105, 0.3381, 0.7993], ["O", 0.9604, 0.05, 0.8612], ["O", 0.9429, 0.9724, 0.7252], ["O", 0.7728, 0.6967, 0.8039], ["Hf", 0.7819, 0.5348, 0.8246], ["O", 0.7612, 0.5439, 0.9123], ["O", 0.608, 0.2775, 0.6414], ["O", 0.0921, 0.2411, 0.7623], ["Hf", 0.1761, 0.2152, 0.8741], ["Hf", 0.665, 0.659, 0.6675], ["Al", 0.4467, 0.0391, 0.8113], ["Hf", 0.6318, 0.1359, 0.6672], ["O", 0.519, 0.6493, 0.9725], ["O", 0.297, 0.2215, 0.698], ["O", 0.3681, 0.7028, 0.7308], ["O", 0.1547, 0.8378, 0.9606], ["O", 0.1565, 0.3728, 0.6429], ["O", 0.201, 0.3525, 0.9634], ["O", 0.3686, 0.136, 0.7963], ["Hf", 0.1595, 0.6503, 0.7191], ["O", 0.8264, 0.6594, 0.6389], ["O", 0.7012, 0.8078, 0.8614], ["O", 0.3836, 0.9631, 0.7359], ["O", 0.0949, 0.3404, 0.8603], ["O", 0.5697, 0.1031, 0.7808], ["O", 0.0413, 0.7671, 0.9114], ["Hf", 0.9132, 0.6029, 0.8863], ["O", 0.4909, 0.4122, 0.9447], ["O", 0.8032, 0.1133, 0.7525], ["O", 0.0788, 0.5634, 0.8972], ["O", 0.9009, 0.7122, 0.8528], ["Al", 0.6828, 0.0277, 0.7877], ["O", 0.2847, 0.4094, 0.7319], ["Hf", 0.3682, 0.7465, 0.8273], ["O", 0.0977, 0.4876, 0.7479], ["Al", 0.6354, 0.4012, 0.9318], ["O", 0.6647, 0.801, 0.6421], ["O", 0.4257, 0.5436, 0.68], ["O", 0.7692, 0.2892, 0.693], ["Al", 0.4487, 0.8792, 0.716], ["O", 0.4797, 0.153, 0.6876], ["O", 0.2609, 0.6493, 0.793], ["Hf", 0.3821, 0.1318, 0.7265], ["Hf", 0.3891, 0.5179, 0.9394], ["O", 0.8693, 0.1865, 0.9628], ["O", 0.3675, 0.3836, 0.8645], ["O", 0.6283, 0.0379, 0.8989], ["Hf", 0.9624, 0.3572, 0.6744], ["O", 0.9987, 0.5256, 0.9605], ["O", 0.6154, 0.9888, 0.6997], ["O", 0.0567, 0.8961, 0.8001], ["O", 0.9473, 0.534, 0.6986], ["Al", 0.6266, 0.2774, 0.7735], ["Hf", 0.9548, 0.217, 0.8304], ["Hf", 0.4531, 0.3066, 0.6658], ["O", 0.9883, 0.2223, 0.6992], ["Al", 0.279, 0.5247, 0.6616], ["O", 0.8643, 0.7416, 0.6868], ["Hf", 0.0459, 0.2089, 0.9373], ["Hf", 0.4603, 0.593, 0.7229], ["O", 0.491, 0.6579, 0.8216], ["Hf", 0.7793, 0.9881, 0.8864], ["O", 0.7943, 0.3676, 0.7564], ["O", 0.8405, 0.9099, 0.9174], ["O", 0.783, 0.1379, 0.8554], ["O", 0.2, 0.0855, 0.7471], ["O", 0.3223, 0.6274, 0.8636]]}, "definitions": "The barrier for holes is the channel's valence edge less the insulator's, and that for electrons is the insulator's conduction edge less the channel's. By our own rule, the glass's valence edge passes over one filled level for every 20 anions, which in oxides usually puts it 0.2 to 0.7 eV under the highest, and with nitrogen can put it further. Its conduction edge passes over up to as many empty levels that are spread over fewer than ten atoms.", "run_times": ["r²SCAN and HSE06 on the channel's crystal (4 atoms): 11 s on 16 vCPUs (Intel Xeon).", "melt, quench and vibrations of the glass with PET-MAD, 6 runs (116 atoms): 1,861 to 2,797 s each on 4 vCPUs (AMD EPYC).", "r²SCAN relaxation of the glass in the DFT code, 6 runs (116 atoms): 190 to 754 s each on 16 vCPUs (AMD EPYC, Intel Xeon).", "levels of the glass in the DFT code, once with HSE06 and twice with dielectric-dependent PBE0, 6 runs (116 atoms): 586 to 992 s each on 16 vCPUs (AMD EPYC, Intel Xeon).", "melt and quench of the insulator on the channel with PET-MAD, 10 runs (293 atoms): 662 to 1,706 s each on 16 vCPUs (AMD EPYC, Intel Xeon).", "r²SCAN relaxation of the stack in the DFT code, 10 runs (383 atoms): 480 to 2,943 s each on 16 vCPUs (AMD EPYC, Intel Xeon)."]}